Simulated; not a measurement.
{"formula": "CaNiZn11", "space_group": "C2/m", "property": "optical response and colour of a metal", "method": {"name": "r²SCAN", "program": "dft", "known_error": "In our tests on 21 metals, its reflectance near 633 nm missed the measured one by 4 percentage points in the median, but by 19 to 28 in copper, TiN and AuAl₂, and in an earlier test by 38 in VN."}, "notes": ["The spectrum is that of independent particles, without local fields or spin–orbit coupling. The free electrons' damping isn't calculated, but taken as 0.1 eV. The transitions between bands are smeared by 0.1 eV, and their lifetimes, which would smooth peaks and dips, are left out.", "A reflectance is a flat surface's at normal incidence, and the colour is that of its mirror reflection in daylight. They and ε are means over polarisations. The film is free-standing and has that mean ε, and the sunlight is AM1.5G. The sphere is far smaller than the wavelength, and a value for a range is a mean over photon energy.", "The lowest plasmon is taken as the first energy at which ε₁ rises through zero with an ε₂ under 2, or under 5 if that zero is sharp. The strongest peak of energy loss can lie far higher. Over 8 eV ε₁ often grazes zero, so the plasmon can be many eV wide, and another zero could have counted. Its energy hasn't been tested against measurement."], "values": {"unscreened_plasma_energy_of_free_electrons_eV": 5.44, "least_unscreened_plasma_energy_over_polarisations_eV": 5.07, "polarisation_of_plasmon_and_onset": "in the direction in which the crystal conducts best", "lowest_plasmon_eV": 12.06, "interband_onset_eV": null, "reflectance_percent": {"450 nm": 67, "550 nm": 67, "633 nm": 64, "650 nm": 64}, "permittivity_at_633_nm": {"ε1": -7.8, "ε2": 23}, "interband_ε2": {"0.5 eV": 147, "0.75 eV": 68, "1 eV": 40, "1.25 eV": 30, "1.5 eV": 25, "2 eV": 24, "3 eV": 14, "5 eV": 5.0}, "plasmonic_quality_−ε1/ε2_at_633_nm": 0.33, "colour_CIELAB": {"L*": 85, "a*": -2, "b*": 0, "C*": 2}, "sunlight_absorbed_by_an_opaque_piece_percent": 27, "daylight_through_a_10_nm_film_percent": 17, "width_of_hyperbolic_range_eV": 0.0, "absorption_of_a_small_sphere_in_water_um2_per_um3": {"400 to 700 nm": 12, "700 to 1350 nm": 3.5}, "mean_interband_ε2_from_800_to_2500_nm": 53}, "structure": {"cell": {"a": 5.014, "b": 12.454, "c": 6.689, "beta": 111.88}, "sites": [["Ca", "2a", 0, 0, 0], ["Ni", "2d", 0, 0.5, 0.5], ["Zn", "2c", 0, 0, 0.5], ["Zn", "4e", 0.25, 0.25, 0], ["Zn", "8j", 0.1045, 0.3913, 0.2239], ["Zn", "8j", 0.1954, 0.1726, 0.3591]], "relaxed_in": "r²SCAN", "starting_structure": "a calculated one from the Alexandria database"}, "ground_state": {"method": "r²SCAN", "program": "dft", "energy_above_hull_meV_per_atom": 38, "magnetic_order": "none"}, "notes_on_the_results": {"notes": ["The free electrons' plasma energy is 5.44 eV (6.0 at 4° from a, 5.2 nearly perpendicular to the ab plane and 5.1 along b). The plasmon is given for light polarised in the direction in which the crystal conducts best. With the transitions between bands, the lowest plasmon lies at 12.06 eV, where that polarisation's ε₁ rises through zero and ε₂, with the free electrons' part, is 0.82.", "For light polarised in the direction in which the crystal conducts best, the ε₂ of the transitions between bands is already over 1 at 0.3 eV, the lowest energy that is looked at, so no onset is given. A clear window, in which it stays under 1 just above the plasmon, is looked for only where the plasmon lies under 5 eV.", "At 633 nm, depending on the polarisation, the reflectance runs from 61 to 69%, a contrast of 7 points by the unrounded values.", "The absorption of a small sphere of it in water has no strong, clear peak between 0.5 and 5 eV, but rises to 90 μm² per μm³ by 5 eV. The sphere's plasmon needs ε₁ near −3.5 and a small ε₂."]}, "run_times": {"this_property": ["r²SCAN single point with independent-particle optics (13 atoms, 375 k-points, 154 bands, k·p interpolation between the k-points): 47 s on 16 vCPUs (AMD EPYC)."]}}